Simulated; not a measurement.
{"series": "Wet etching by Cl₂, as an oxidant, with 3 further water molecules: Si(GeH₃)–GeH₃, with H or OH on the centre", "what_changes": "the number of OH groups on the centre", "about": "These values are gathered from the members' own records, and the series may have further members that aren't given here. A pair of members is compared in the methods that have both. The methods disagree on it if two put it in opposite orders, each by more than any stated margin, and it's otherwise too close to tell if one is within that margin. Signs are counted likewise. A percentage is null where the mean size is within the margin. Agreement between methods doesn't show that they're right.", "quantities": [{"quantity": "the free-energy barrier at 25 °C, in kJ/mol, as the largest rise from the separate reactants, their complex or an intermediate", "methods_and_checks": ["Each cluster is a free molecule, whose name gives the bond that breaks after a dash, or as atoms 1 and 2 of its SMILES, and one step's rate isn't a film's etch rate. The functionals' values are def2-TZVPD single points by PySCF 2.15.1, in SMD water unless another continuum is named, on B3LYP-D4's structures, which a learned potential proposed, and with B3LYP-D4's vibrations. Any CCSD(T) is Psi4 1.11's DLPNO, with MP2's correction to the basis limit and ωB97M-V's solvation. The separate reactants are the cluster alone, and the etchant with its waters, each at 1 mol/L but for water, which is pure. Every method's barrier is along the path whose top is the lowest found by ωB97M-V, though it may start from a minimum beside that path, and every method's highest free energy is on that same path, which needn't be the lowest by the other methods. These calculations missed their check against measurements. ωB97M-V's barriers are 13 kJ/mol (17%) off on average for molecules in water, and order 49 of 53 clearly different pairs rightly, but its differences are about as far off as the measured ones are large. Against films' etch rates it's 27 kJ/mol (30%) off for Si, Ge and their compounds, and 44 (54%) too low for metals' oxides. It orders only 24 of 35 clear pairs of films rightly, and wrongly makes nitride faster than silica in dilute HF, and Ge slower than Si in H₂O₂.", "The products' complex is the lowest oxidised form that was found, which may lie further steps beyond the last saddle."], "members": [{"member": "SiH₂(GeH₃)–GeH₃", "note": "Oxidation in one step.", "ωB97M-V": 106.9, "PBE0-D3(BJ)": 77.9, "r²SCAN-D4": 68.4, "LC-ωPBE-D3(BJ)": 120.6, "ωB97M-V in C-PCM": 131.5}, {"member": "Si(GeH₃)(OH)₂–GeH₃", "note": "Oxidation in one step.", "ωB97M-V": 78.0, "PBE0-D3(BJ)": 54.2, "r²SCAN-D4": 41.1, "LC-ωPBE-D3(BJ)": 90.6, "ωB97M-V in C-PCM": 85.6}], "agreement": {"margin": 4.0, "all methods": {"on_each_member's_sign": {"agree": 2, "disagree": 0}, "on_each_pair's_order": {"agree": 1, "disagree": 0}}, "PBE0-D3(BJ) against ωB97M-V": {"on_each_member's_sign": {"agree": 2, "disagree": 0}, "on_each_pair's_order": {"agree": 1, "disagree": 0}, "mean_difference": -26.4, "mean_absolute_difference_as_percent_of_the_mean_size": 28.6, "mean_absolute_difference_in_changes_between_members_as_percent_of_their_mean_size": 18.0}, "r²SCAN-D4 against ωB97M-V": {"on_each_member's_sign": {"agree": 2, "disagree": 0}, "on_each_pair's_order": {"agree": 1, "disagree": 0}, "mean_difference": -37.7, "mean_absolute_difference_as_percent_of_the_mean_size": 40.8, "mean_absolute_difference_in_changes_between_members_as_percent_of_their_mean_size": 5.5}, "LC-ωPBE-D3(BJ) against ωB97M-V": {"on_each_member's_sign": {"agree": 2, "disagree": 0}, "on_each_pair's_order": {"agree": 1, "disagree": 0}, "mean_difference": 13.1, "mean_absolute_difference_as_percent_of_the_mean_size": 14.2, "mean_absolute_difference_in_changes_between_members_as_percent_of_their_mean_size": 3.8}, "ωB97M-V in C-PCM against ωB97M-V": {"on_each_member's_sign": {"agree": 2, "disagree": 0}, "on_each_pair's_order": {"agree": 1, "disagree": 0}, "mean_difference": 16.1, "mean_absolute_difference_as_percent_of_the_mean_size": 17.4, "mean_absolute_difference_in_changes_between_members_as_percent_of_their_mean_size": 58.8}}}, {"quantity": "the path's highest free energy above the separate reactants at 25 °C, in kJ/mol", "methods_and_checks": ["Each cluster is a free molecule, whose name gives the bond that breaks after a dash, or as atoms 1 and 2 of its SMILES, and one step's rate isn't a film's etch rate. The functionals' values are def2-TZVPD single points by PySCF 2.15.1, in SMD water unless another continuum is named, on B3LYP-D4's structures, which a learned potential proposed, and with B3LYP-D4's vibrations. Any CCSD(T) is Psi4 1.11's DLPNO, with MP2's correction to the basis limit and ωB97M-V's solvation. The separate reactants are the cluster alone, and the etchant with its waters, each at 1 mol/L but for water, which is pure. Every method's barrier is along the path whose top is the lowest found by ωB97M-V, though it may start from a minimum beside that path, and every method's highest free energy is on that same path, which needn't be the lowest by the other methods. These calculations missed their check against measurements. ωB97M-V's barriers are 13 kJ/mol (17%) off on average for molecules in water, and order 49 of 53 clearly different pairs rightly, but its differences are about as far off as the measured ones are large. Against films' etch rates it's 27 kJ/mol (30%) off for Si, Ge and their compounds, and 44 (54%) too low for metals' oxides. It orders only 24 of 35 clear pairs of films rightly, and wrongly makes nitride faster than silica in dilute HF, and Ge slower than Si in H₂O₂.", "The products' complex is the lowest oxidised form that was found, which may lie further steps beyond the last saddle."], "members": [{"member": "SiH₂(GeH₃)–GeH₃", "ωB97M-V": 106.9, "PBE0-D3(BJ)": 77.9, "r²SCAN-D4": 68.4, "LC-ωPBE-D3(BJ)": 120.6, "ωB97M-V in C-PCM": 131.5}, {"member": "Si(GeH₃)(OH)₂–GeH₃", "ωB97M-V": 78.0, "PBE0-D3(BJ)": 54.2, "r²SCAN-D4": 41.1, "LC-ωPBE-D3(BJ)": 90.6, "ωB97M-V in C-PCM": 85.6}], "agreement": {"margin": 4.0, "all methods": {"on_each_member's_sign": {"agree": 2, "disagree": 0}, "on_each_pair's_order": {"agree": 1, "disagree": 0}}, "PBE0-D3(BJ) against ωB97M-V": {"on_each_member's_sign": {"agree": 2, "disagree": 0}, "on_each_pair's_order": {"agree": 1, "disagree": 0}, "mean_difference": -26.4, "mean_absolute_difference_as_percent_of_the_mean_size": 28.6, "mean_absolute_difference_in_changes_between_members_as_percent_of_their_mean_size": 18.0}, "r²SCAN-D4 against ωB97M-V": {"on_each_member's_sign": {"agree": 2, "disagree": 0}, "on_each_pair's_order": {"agree": 1, "disagree": 0}, "mean_difference": -37.7, "mean_absolute_difference_as_percent_of_the_mean_size": 40.8, "mean_absolute_difference_in_changes_between_members_as_percent_of_their_mean_size": 5.5}, "LC-ωPBE-D3(BJ) against ωB97M-V": {"on_each_member's_sign": {"agree": 2, "disagree": 0}, "on_each_pair's_order": {"agree": 1, "disagree": 0}, "mean_difference": 13.1, "mean_absolute_difference_as_percent_of_the_mean_size": 14.2, "mean_absolute_difference_in_changes_between_members_as_percent_of_their_mean_size": 3.8}, "ωB97M-V in C-PCM against ωB97M-V": {"on_each_member's_sign": {"agree": 2, "disagree": 0}, "on_each_pair's_order": {"agree": 1, "disagree": 0}, "mean_difference": 16.1, "mean_absolute_difference_as_percent_of_the_mean_size": 17.4, "mean_absolute_difference_in_changes_between_members_as_percent_of_their_mean_size": 58.8}}}, {"quantity": "the free energy of the whole reaction with the neutral reagent, between separate molecules with no explicit water at 25 °C, in kJ/mol", "methods_and_checks": ["Each cluster is a free molecule, whose name gives the bond that breaks after a dash, or as atoms 1 and 2 of its SMILES, and one step's rate isn't a film's etch rate. The functionals' values are def2-TZVPD single points by PySCF 2.15.1, in SMD water unless another continuum is named, on B3LYP-D4's structures, which a learned potential proposed, and with B3LYP-D4's vibrations. Any CCSD(T) is Psi4 1.11's DLPNO, with MP2's correction to the basis limit and ωB97M-V's solvation. The separate reactants are the cluster alone, and the etchant with its waters, each at 1 mol/L but for water, which is pure.", "Against eight measured equilibria, ωB97M-V's net reactions are 28 kJ/mol (109%) too favourable for the four in which HF replaces a borate's OH, and 6 (47%) off on average for the rest."], "members": [{"member": "SiH₂(GeH₃)–GeH₃", "ωB97M-V": -329.1, "PBE0-D3(BJ)": -316.6, "r²SCAN-D4": -323.9, "LC-ωPBE-D3(BJ)": -327.3, "CCSD(T)": -324.4, "ωB97M-V in C-PCM": -320.5}, {"member": "Si(GeH₃)(OH)₂–GeH₃", "ωB97M-V": -364.3, "PBE0-D3(BJ)": -352.4, "r²SCAN-D4": -361.8, "LC-ωPBE-D3(BJ)": -362.2, "CCSD(T)": -359.1, "ωB97M-V in C-PCM": -356.4}], "agreement": {"margin": 4.0, "all methods": {"on_each_member's_sign": {"agree": 2, "disagree": 0}, "on_each_pair's_order": {"agree": 1, "disagree": 0}}, "PBE0-D3(BJ) against ωB97M-V": {"on_each_member's_sign": {"agree": 2, "disagree": 0}, "on_each_pair's_order": {"agree": 1, "disagree": 0}, "mean_difference": 12.2, "mean_absolute_difference_as_percent_of_the_mean_size": 3.5, "mean_absolute_difference_in_changes_between_members_as_percent_of_their_mean_size": 1.7}, "r²SCAN-D4 against ωB97M-V": {"on_each_member's_sign": {"agree": 2, "disagree": 0}, "on_each_pair's_order": {"agree": 1, "disagree": 0}, "mean_difference": 3.85, "mean_absolute_difference_as_percent_of_the_mean_size": 1.1, "mean_absolute_difference_in_changes_between_members_as_percent_of_their_mean_size": 7.7}, "LC-ωPBE-D3(BJ) against ωB97M-V": {"on_each_member's_sign": {"agree": 2, "disagree": 0}, "on_each_pair's_order": {"agree": 1, "disagree": 0}, "mean_difference": 1.95, "mean_absolute_difference_as_percent_of_the_mean_size": 0.6, "mean_absolute_difference_in_changes_between_members_as_percent_of_their_mean_size": 0.9}, "CCSD(T) against ωB97M-V": {"on_each_member's_sign": {"agree": 2, "disagree": 0}, "on_each_pair's_order": {"agree": 1, "disagree": 0}, "mean_difference": 4.95, "mean_absolute_difference_as_percent_of_the_mean_size": 1.4, "mean_absolute_difference_in_changes_between_members_as_percent_of_their_mean_size": 1.4}, "ωB97M-V in C-PCM against ωB97M-V": {"on_each_member's_sign": {"agree": 2, "disagree": 0}, "on_each_pair's_order": {"agree": 1, "disagree": 0}, "mean_difference": 8.25, "mean_absolute_difference_as_percent_of_the_mean_size": 2.4, "mean_absolute_difference_in_changes_between_members_as_percent_of_their_mean_size": 2.0}}}]}